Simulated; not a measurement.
{"formula": "NaSr3Mg8", "space_group": "R3m", "property": "Bader charges", "method": {"name": "r²SCAN, with Bader's analysis of the density", "program": "our DFT code", "known_error": "In our tests on over 100 crystals, our DFT code's and VASP's mean charges of an element differed by 0.01 e in the median, and by about 0.3 e at most, in perchlorates, where our DFT code's match a calculation with all the electrons."}, "notes": ["Sites are numbered by element in the order of the structure's list, and are given only where an element's atoms differ by 0.05 e or more.", "A Bader charge is not an oxidation state: in a salt it's usually smaller, and in an alloy it also counts how the atoms share the space.", "Our own script averages the atoms' charges, and gives any maximum of the density on a bond between two like atoms of a non-metal or metalloid to those atoms.", "Electrons between the atoms, as in an electride, count as an atom's unless the density has a maximum there."], "values": {"mean_charges_e": {"Na": 0.75, "Sr": 1.19, "Mg": -0.54}, "charges_of_unlike_sites_e": {"Mg1": -0.73, "Mg2": -0.38, "Mg3": -0.54, "Mg4": -0.53}, "mean_basin_volumes_Å3": {"Na": 12.0, "Sr": 24.8, "Mg": 35.1}}, "structure": {"cell": {"a": 6.381, "c": 31.245}, "sites": [["Na", "3a", 0, 0, 0], ["Sr", "3a", 0, 0, 0.1235], ["Sr", "3a", 0, 0, 0.502], ["Sr", "3a", 0, 0, 0.628], ["Mg", "3a", 0, 0, 0.314], ["Mg", "3a", 0, 0, 0.8134], ["Mg", "9b", 0.1663, 0.8337, 0.3966], ["Mg", "9b", 0.1666, 0.8334, 0.8973]], "relaxed_in": "r²SCAN", "starting_structure": "a calculated one from the Alexandria database"}, "ground_state": {"method": "r²SCAN", "program": "our DFT code", "energy_above_hull_meV_per_atom": 27, "magnetic_order": "none"}, "run_times": {"this_property": ["Our DFT code, r²SCAN single point with Bader charges (12 atoms, 256 k-points): 32 s on 4 vCPUs (Intel Xeon)."]}}